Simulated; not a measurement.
{"formula": "TaCoRuIn", "space_group": "F-43m", "property": "Bader charges", "method": {"name": "r²SCAN, with Bader's analysis of the density", "program": "our DFT code", "known_error": "In our tests on over 100 crystals, our DFT code's and VASP's mean charges of an element differed by 0.01 e in the median, and by about 0.3 e at most, in perchlorates, where our DFT code's match a calculation with all the electrons."}, "notes": ["A Bader charge is not an oxidation state: in a salt it's usually smaller, and in an alloy it also counts how the atoms share the space.", "Our own script averages the atoms' charges, and gives any maximum of the density on a bond between two like atoms of a non-metal or metalloid to those atoms.", "Electrons between the atoms, as in an electride, count as an atom's unless the density has a maximum there.", "The values leave out spin–orbit coupling.", "The remaining notes are on the crystal's structure and ground state.", "r²SCAN puts the magnetic metals Cr, Fe and Co too low in energy beside many of their compounds, so one that has been made can seem unstable, most of all where that element is among its competing phases.", "r²SCAN can give a metal moments that are too large, or that the real one lacks, and can choose the wrong order."], "values": {"mean_charges_e": {"Ta": 1.18, "Co": -0.33, "Ru": -1.17, "In": 0.32}, "mean_basin_volumes_Å3": {"Ta": 14.2, "Co": 13.3, "Ru": 18.6, "In": 15.1}}, "structure": {"cell": {"a": 6.257}, "sites": [["Ta", "4a", 0, 0, 0], ["Co", "4c", 0.25, 0.25, 0.25], ["Ru", "4d", 0.75, 0.75, 0.75], ["In", "4b", 0.5, 0.5, 0.5]], "relaxed_in": "r²SCAN", "starting_structure": "a calculated one from the Open Quantum Materials Database"}, "ground_state": {"method": "r²SCAN", "program": "our DFT code", "energy_above_hull_meV_per_atom": 58, "magnetic_order": "antiferromagnetic"}, "run_times": {"this_property": ["Our DFT code, r²SCAN single point with Bader charges (8 atoms, 720 k-points, spin-polarised): 1.9 min on 4 vCPUs (Intel Xeon)."]}}